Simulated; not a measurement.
{"formula": "YRhAl2", "space_group": "Cmcm", "property": "Bader charges", "method": {"name": "r²SCAN, with Bader's analysis of the density", "program": "our DFT code", "known_error": "In our tests on over 100 crystals, our DFT code's and VASP's mean charges of an element differed by 0.01 e in the median, and by about 0.3 e at most, in perchlorates, where our DFT code's match a calculation with all the electrons."}, "notes": ["A Bader charge is not an oxidation state: in a salt it's usually smaller, and in an alloy it also counts how the atoms share the space.", "Our own script averages the atoms' charges, and gives any maximum of the density on a bond between two like atoms of a non-metal or metalloid to those atoms.", "Electrons between the atoms, as in an electride, count as an atom's unless the density has a maximum there."], "structure": {"cell": {"a": 4.182, "b": 10.115, "c": 7.116}, "sites": [["Y", "4c", 0, 0.0634, 0.25], ["Rh", "4c", 0, 0.7862, 0.25], ["Al", "8f", 0, 0.3434, 0.0558]], "relaxed_in": "r²SCAN", "starting_structure": "a calculated one from the Open Quantum Materials Database"}, "values": {"mean_charges_e": {"Y": 1.65, "Rh": -3.63, "Al": 0.99}, "mean_basin_volumes_Å3": {"Y": 15.9, "Rh": 33.0, "Al": 13.2}}, "ground_state": {"method": "r²SCAN", "program": "our DFT code", "energy_above_hull_meV_per_atom": 13, "magnetic_order": "none"}, "run_times": {"this_property": ["Our DFT code, r²SCAN single point with Bader charges (8 atoms, 600 k-points): 25 s on 4 vCPUs (AMD EPYC)."]}}